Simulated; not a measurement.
{"formula": "Na3CeNp2S6", "space_group": "C2/m", "property": "altermagnetism and spin splitting", "method": {"name": "r²SCAN", "program": "dft", "known_error": "Its classing of a given order agreed with a second analysis for all 137 antiferromagnets in our tests, so it is as sure as the calculated order and structure."}, "notes": ["These values belong to the calculated collinear order, which may well not be the real one, and another order would have others.", "The values leave out spin–orbit coupling.", "The remaining notes are on the crystal's structure and ground state.", "r²SCAN leaves the 4f electron of trivalent Ce at the Fermi level, which can make an insulator a metal. A partly filled 4f shell has several states in r²SCAN, and a calculation can end in one that is up to 0.1 eV per atom above the lowest.", "A partly filled 5f shell has several states in r²SCAN, and a calculation can end in one that is up to 0.1 eV per atom above the lowest, with another gap and another ranking of the magnetic orders.", "The moments on neptunium are the spins alone, without the orbital moment, which opposes the spin and is usually as large or larger. The real moments on neptunium, and their order, may be quite different, or they may vanish.", "r²SCAN puts the filled 5f levels of neptunium too high and the empty ones too low, so the real gap may be much wider than r²SCAN's.", "r²SCAN can choose the wrong magnetic order, or give one to a crystal that really has none."], "values": {"is_altermagnet": false, "largest_spin_moment_within_a_sphere_μB": 3.62}, "structure": {"cell": {"a": 7.149, "b": 12.387, "c": 7.019, "beta": 109.84}, "sites": [["Na", "2a", 0, 0, 0], ["Na", "4g", 0, 0.3337, 0], ["Ce", "2d", 0, 0.5, 0.5], ["Np", "4h", 0, 0.1669, 0.5], ["S", "4i", 0.2408, 0, 0.7332], ["S", "8j", 0.246, 0.3315, 0.7329]], "relaxed_in": "r²SCAN", "starting_structure": "a calculated one from the Alexandria database"}, "ground_state": {"method": "r²SCAN", "program": "dft", "energy_above_hull_meV_per_atom": 0, "magnetic_order": "antiferromagnetic"}, "notes_on_the_results": {"notes": ["In the calculated order, Np spins are opposed in 2/3 of the Np–Np pairs at 4.13 Å. In the calculated order, Ce spins are opposed in all of the Ce–Ce pairs at 7.02 Å and in 2/3 at 7.15 Å. The real crystal's pattern can be another.", "It isn't an altermagnet, since a translation takes one spin's atoms to the other's, which makes the two spins' bands the same at every k-point. None of the orders that were searched is one."]}}